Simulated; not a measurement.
{"material": "amorphous P₀.₈B₀.₂O₁.₆₇N₀.₄₂ on 4H-SiC", "family": "amorphous insulators on GaN and silicon carbide", "design": {"channel": "4H-SiC", "host": "P", "guest": "B", "share": 0.2, "nitrogen": 0.2}, "what": "one periodic stack of amorphous P₀.₈B₀.₂O₁.₆₇N₀.₄₂ and 4H-SiC(0001), with two interfaces", "formula": "B7C120H24N17O67P28Si120", "method": "Quenched from the melt with the learned potential PET-MAD, and partly relaxed in r²SCAN with the channel's inner planes held. The barriers use this stack's line-up, HSE06 edges for the channel, and dielectric-dependent PBE0 edges for the vibrating glass. The channel is two mirrored halves, whose backs are capped with hydrogen and face each other across a gap.", "check_against_measurements": {"summary": "Barriers for holes were compared with 18 photoemission values from three groups, mostly of simple oxides on GaN. A change of insulator within one group's values was 0.63 eV off, against 1.03 eV for predicting no change, but among the metal oxides alone it was hardly better than predicting no change. Barriers for electrons failed the same check (1.6 eV off, no better than no change), and oxynitrides, the interface's own dipole and the other properties are unchecked.", "properties": {"barrier for holes": {"bar": "missed, with an error in a change of 0.63 eV, where 0.5 was allowed and predicting no change gives 1.03", "least_change_taken_as_resolved": "0.65 eV"}}, "failed": {"barrier for electrons": "an error in a change of 1.63 eV, against a bar of 0.50 and 1.60 for predicting no change"}}, "known_limit": "Against 12 measured cases on GaN and SiC, ten of this method's conduction edges were within about 0.8 eV, as often high as low. MgO's was about 3 eV too low, and that of an oxide of Al and Ti 1.5 eV too high. So a change in the barrier for electrons between insulators was no better than predicting none.", "caveats": ["By our own rule, a cell is partly crystallised if its cations' strongest Bragg peak is over half a perfect crystal's. Glassy ones have 0.15 to 0.4 of it, and some lie between.", "The hybrid's gaps of these glasses can miss those of real films by about 2 eV either way. Silica's is 9.9 eV against a measured 8.9 (Afanas'ev and Stesmans, 2000), and MgO's barriers on GaN are 2.3 eV for holes and 0.1 for electrons, against a measured 1.2 and 2.8 (Supardan and colleagues, 2019)."], "quench_ps": 14.1, "partly_crystallised": false, "strongest_bragg_peak_of_the_cations": 0.259, "barriers_ev": {"electrons": 3.877, "holes": 1.456}, "r2scan_gap_at_one_k_point_ev": 0.654, "largest_force_left_ev_angstrom": 0.182, "structure_from_learned_potential": {"lattice_angstrom": [[9.228, 5.328, 0.0], [-9.228, 5.328, 0.0], [0.0, 0.0, 46.406]], "sites_fractional": [["Si", 0.0096, 0.5003, 0.59], ["Si", 0.1701, 0.8349, 0.5904], ["Si", 0.9972, 0.009, 0.5932], ["Si", 0.1799, 0.3361, 0.5915], ["Si", 0.3363, 0.671, 0.5879], ["Si", 0.3337, 0.1663, 0.5889], ["Si", 0.5014, 0.5057, 0.5894], ["Si", 0.6683, 0.8345, 0.5912], ["Si", 0.4991, 0.9955, 0.5884], ["Si", 0.655, 0.3268, 0.5912], ["Si", 0.8266, 0.6644, 0.5918], ["Si", 0.8366, 0.1797, 0.5915], ["C", 0.1674, 0.6692, 0.5761], ["C", 0.3339, 0.9994, 0.576], ["C", 0.1672, 0.1661, 0.5773], ["C", 0.3348, 0.504, 0.5764], ["C", 0.5029, 0.8338, 0.5755], ["C", 0.4977, 0.3364, 0.5761], ["C", 0.6681, 0.6684, 0.5756], ["C", 0.8321, 0.0068, 0.5783], ["C", 0.6646, 0.1663, 0.5772], ["C", 0.8332, 0.4966, 0.5802], ["C", 0.9994, 0.8357, 0.5808], ["C", 0.0088, 0.3344, 0.5771], ["Si", 0.1664, 0.667, 0.5357], ["Si", 0.3332, 0.9996, 0.5357], ["Si", 0.166, 0.1665, 0.5365], ["Si", 0.3333, 0.5004, 0.5358], ["Si", 0.5011, 0.8334, 0.5355], ["Si", 0.4999, 0.3342, 0.5359], ["Si", 0.6669, 0.6669, 0.5359], ["Si", 0.8331, 0.0016, 0.5371], ["Si", 0.6663, 0.1663, 0.5363], ["Si", 0.8327, 0.4992, 0.5373], ["Si", 0.9996, 0.8342, 0.5374], ["Si", 0.0019, 0.3328, 0.5364], ["C", 0.1667, 0.5, 0.5228], ["C", 0.3333, 0.8333, 0.5228], ["C", 0.1667, 1.0, 0.5228], ["C", 0.3333, 0.3333, 0.5228], ["C", 0.5, 0.6667, 0.5228], ["C", 0.5, 0.1667, 0.5228], ["C", 0.6667, 0.5, 0.5228], ["C", 0.8333, 0.8333, 0.5228], ["C", 0.6667, 1.0, 0.5228], ["C", 0.8333, 0.3333, 0.5228], ["C", 0.0, 0.6667, 0.5228], ["C", 0.0, 0.1667, 0.5228], ["Si", 0.1667, 0.5, 0.482], ["Si", 0.3333, 0.8333, 0.482], ["Si", 0.1667, 1.0, 0.482], ["Si", 0.3333, 0.3333, 0.482], ["Si", 0.5, 0.6667, 0.482], ["Si", 0.5, 0.1667, 0.482], ["Si", 0.6667, 0.5, 0.482], ["Si", 0.8333, 0.8333, 0.482], ["Si", 0.6667, 1.0, 0.482], ["Si", 0.8333, 0.3333, 0.482], ["Si", 0.0, 0.6667, 0.482], ["Si", 0.0, 0.1667, 0.482], ["C", 0.1667, 0.6667, 0.4684], ["C", 0.3333, 0.0, 0.4684], ["C", 0.1667, 0.1667, 0.4684], ["C", 0.3333, 0.5, 0.4684], ["C", 0.5, 0.8333, 0.4684], ["C", 0.5, 0.3333, 0.4684], ["C", 0.6667, 0.6667, 0.4684], ["C", 0.8333, 0.0, 0.4684], ["C", 0.6667, 0.1667, 0.4684], ["C", 0.8333, 0.5, 0.4684], ["C", 0.0, 0.8333, 0.4684], ["C", 0.0, 0.3333, 0.4684], ["Si", 0.1667, 0.6667, 0.4278], ["Si", 0.3333, 0.0, 0.4278], ["Si", 0.1667, 0.1667, 0.4278], ["Si", 0.3333, 0.5, 0.4278], ["Si", 0.5, 0.8333, 0.4278], ["Si", 0.5, 0.3333, 0.4278], ["Si", 0.6667, 0.6667, 0.4278], ["Si", 0.8333, 0.0, 0.4278], ["Si", 0.6667, 0.1667, 0.4278], ["Si", 0.8333, 0.5, 0.4278], ["Si", 0.0, 0.8333, 0.4278], ["Si", 0.0, 0.3333, 0.4278], ["C", 1.0, 0.5, 0.4143], ["C", 0.1667, 0.8333, 0.4143], ["C", 0.0, 0.0, 0.4143], ["C", 0.1667, 0.3333, 0.4143], ["C", 0.3333, 0.6667, 0.4143], ["C", 0.3333, 0.1667, 0.4143], ["C", 0.5, 0.5, 0.4143], ["C", 0.6667, 0.8333, 0.4143], ["C", 0.5, 1.0, 0.4143], ["C", 0.6667, 0.3333, 0.4143], ["C", 0.8333, 0.6667, 0.4143], ["C", 0.8333, 0.1667, 0.4143], ["Si", 1.0, 0.5, 0.3735], ["Si", 0.1667, 0.8333, 0.3735], ["Si", 0.0, 0.0, 0.3735], ["Si", 0.1667, 0.3333, 0.3735], ["Si", 0.3333, 0.6667, 0.3735], ["Si", 0.3333, 0.1667, 0.3735], ["Si", 0.5, 0.5, 0.3735], ["Si", 0.6667, 0.8333, 0.3735], ["Si", 0.5, 1.0, 0.3735], ["Si", 0.6667, 0.3333, 0.3735], ["Si", 0.8333, 0.6667, 0.3735], ["Si", 0.8333, 0.1667, 0.3735], ["C", 0.1667, 0.6667, 0.3599], ["C", 0.3333, 0.0, 0.3599], ["C", 0.1667, 0.1667, 0.3599], ["C", 0.3333, 0.5, 0.3599], ["C", 0.5, 0.8333, 0.3599], ["C", 0.5, 0.3333, 0.3599], ["C", 0.6667, 0.6667, 0.3599], ["C", 0.8333, 0.0, 0.3599], ["C", 0.6667, 0.1667, 0.3599], ["C", 0.8333, 0.5, 0.3599], ["C", 0.0, 0.8333, 0.3599], ["C", 0.0, 0.3333, 0.3599], ["H", 0.1667, 0.6667, 0.3369], ["H", 0.3333, 0.0, 0.3369], ["H", 0.1667, 0.1667, 0.3369], ["H", 0.3333, 0.5, 0.3369], ["H", 0.5, 0.8333, 0.3369], ["H", 0.5, 0.3333, 0.3369], ["H", 0.6667, 0.6667, 0.3369], ["H", 0.8333, 0.0, 0.3369], ["H", 0.6667, 0.1667, 0.3369], ["H", 0.8333, 0.5, 0.3369], ["H", 0.0, 0.8333, 0.3369], ["H", 0.0, 0.3333, 0.3369], ["Si", 0.9952, 0.5047, 0.9998], ["Si", 0.1636, 0.8357, 0.0011], ["Si", 0.0054, 0.997, 0.9993], ["Si", 0.1662, 0.3338, 0.0005], ["Si", 0.3296, 0.6737, 0.9998], ["Si", 0.3339, 0.1709, 0.0017], ["Si", 0.4955, 0.4994, 0.0001], ["Si", 0.6701, 0.8287, 0.0002], ["Si", 0.4955, 0.9999, 0.0003], ["Si", 0.6679, 0.3404, 0.0017], ["Si", 0.8287, 0.6651, 0.0037], ["Si", 0.8292, 0.1653, 0.9976], ["C", 0.1647, 0.6693, 0.0138], ["C", 0.332, 0.0023, 0.0141], ["C", 0.1652, 0.1669, 0.014], ["C", 0.3299, 0.5046, 0.013], ["C", 0.5028, 0.8354, 0.0123], ["C", 0.4992, 0.335, 0.0145], ["C", 0.6614, 0.6636, 0.0152], ["C", 0.8362, 0.0011, 0.0113], ["C", 0.6645, 0.1674, 0.012], ["C", 0.832, 0.5012, 0.0163], ["C", 0.9982, 0.8325, 0.0147], ["C", 0.9971, 0.3333, 0.0112], ["Si", 0.1661, 0.6668, 0.0544], ["Si", 0.3333, 0.0007, 0.0547], ["Si", 0.1661, 0.1664, 0.0546], ["Si", 0.3327, 0.5013, 0.0541], ["Si", 0.5006, 0.8333, 0.054], ["Si", 0.5002, 0.3339, 0.0548], ["Si", 0.665, 0.6656, 0.0551], ["Si", 0.8343, 0.0007, 0.0535], ["Si", 0.6664, 0.1666, 0.0539], ["Si", 0.8333, 0.5003, 0.0555], ["Si", 0.0002, 0.8334, 0.055], ["Si", 0.9992, 0.333, 0.0535], ["C", 0.1667, 0.5, 0.0677], ["C", 0.3333, 0.8333, 0.0677], ["C", 0.1667, 1.0, 0.0677], ["C", 0.3333, 0.3333, 0.0677], ["C", 0.5, 0.6667, 0.0677], ["C", 0.5, 0.1667, 0.0677], ["C", 0.6667, 0.5, 0.0677], ["C", 0.8333, 0.8333, 0.0677], ["C", 0.6667, 1.0, 0.0677], ["C", 0.8333, 0.3333, 0.0677], ["C", 0.0, 0.6667, 0.0677], ["C", 0.0, 0.1667, 0.0677], ["Si", 0.1667, 0.5, 0.1085], ["Si", 0.3333, 0.8333, 0.1085], ["Si", 0.1667, 1.0, 0.1085], ["Si", 0.3333, 0.3333, 0.1085], ["Si", 0.5, 0.6667, 0.1085], ["Si", 0.5, 0.1667, 0.1085], ["Si", 0.6667, 0.5, 0.1085], ["Si", 0.8333, 0.8333, 0.1085], ["Si", 0.6667, 1.0, 0.1085], ["Si", 0.8333, 0.3333, 0.1085], ["Si", 0.0, 0.6667, 0.1085], ["Si", 0.0, 0.1667, 0.1085], ["C", 0.1667, 0.6667, 0.1221], ["C", 0.3333, 0.0, 0.1221], ["C", 0.1667, 0.1667, 0.1221], ["C", 0.3333, 0.5, 0.1221], ["C", 0.5, 0.8333, 0.1221], ["C", 0.5, 0.3333, 0.1221], ["C", 0.6667, 0.6667, 0.1221], ["C", 0.8333, 0.0, 0.1221], ["C", 0.6667, 0.1667, 0.1221], ["C", 0.8333, 0.5, 0.1221], ["C", 0.0, 0.8333, 0.1221], ["C", 0.0, 0.3333, 0.1221], ["Si", 0.1667, 0.6667, 0.1628], ["Si", 0.3333, 0.0, 0.1628], ["Si", 0.1667, 0.1667, 0.1628], ["Si", 0.3333, 0.5, 0.1628], ["Si", 0.5, 0.8333, 0.1628], ["Si", 0.5, 0.3333, 0.1628], ["Si", 0.6667, 0.6667, 0.1628], ["Si", 0.8333, 0.0, 0.1628], ["Si", 0.6667, 0.1667, 0.1628], ["Si", 0.8333, 0.5, 0.1628], ["Si", 0.0, 0.8333, 0.1628], ["Si", 0.0, 0.3333, 0.1628], ["C", 1.0, 0.5, 0.1762], ["C", 0.1667, 0.8333, 0.1762], ["C", 0.0, 0.0, 0.1762], ["C", 0.1667, 0.3333, 0.1762], ["C", 0.3333, 0.6667, 0.1762], ["C", 0.3333, 0.1667, 0.1762], ["C", 0.5, 0.5, 0.1762], ["C", 0.6667, 0.8333, 0.1762], ["C", 0.5, 1.0, 0.1762], ["C", 0.6667, 0.3333, 0.1762], ["C", 0.8333, 0.6667, 0.1762], ["C", 0.8333, 0.1667, 0.1762], ["Si", 1.0, 0.5, 0.217], ["Si", 0.1667, 0.8333, 0.217], ["Si", 0.0, 0.0, 0.217], ["Si", 0.1667, 0.3333, 0.217], ["Si", 0.3333, 0.6667, 0.217], ["Si", 0.3333, 0.1667, 0.217], ["Si", 0.5, 0.5, 0.217], ["Si", 0.6667, 0.8333, 0.217], ["Si", 0.5, 1.0, 0.217], ["Si", 0.6667, 0.3333, 0.217], ["Si", 0.8333, 0.6667, 0.217], ["Si", 0.8333, 0.1667, 0.217], ["C", 0.1667, 0.6667, 0.2306], ["C", 0.3333, 0.0, 0.2306], ["C", 0.1667, 0.1667, 0.2306], ["C", 0.3333, 0.5, 0.2306], ["C", 0.5, 0.8333, 0.2306], ["C", 0.5, 0.3333, 0.2306], ["C", 0.6667, 0.6667, 0.2306], ["C", 0.8333, 0.0, 0.2306], ["C", 0.6667, 0.1667, 0.2306], ["C", 0.8333, 0.5, 0.2306], ["C", 0.0, 0.8333, 0.2306], ["C", 0.0, 0.3333, 0.2306], ["H", 0.1667, 0.6667, 0.2537], ["H", 0.3333, 0.0, 0.2537], ["H", 0.1667, 0.1667, 0.2537], ["H", 0.3333, 0.5, 0.2537], ["H", 0.5, 0.8333, 0.2537], ["H", 0.5, 0.3333, 0.2537], ["H", 0.6667, 0.6667, 0.2537], ["H", 0.8333, 0.0, 0.2537], ["H", 0.6667, 0.1667, 0.2537], ["H", 0.8333, 0.5, 0.2537], ["H", 0.0, 0.8333, 0.2537], ["H", 0.0, 0.3333, 0.2537], ["N", 0.5076, 0.0152, 0.7062], ["P", 0.8356, 0.7004, 0.8476], ["P", 0.5145, 0.2473, 0.8766], ["O", 0.3432, 0.1573, 0.6239], ["O", 0.4072, 0.3471, 0.6674], ["O", 0.7338, 0.7497, 0.7229], ["O", 0.5457, 0.7605, 0.8161], ["O", 0.5957, 0.6583, 0.7792], ["O", 0.96, 0.1969, 0.9175], ["N", 0.5047, 0.5258, 0.6267], ["N", 0.0068, 0.4601, 0.7878], ["P", 0.6463, 0.9395, 0.8865], ["O", 0.7631, 0.9857, 0.8659], ["O", 0.4626, 0.9792, 0.9646], ["O", 0.4733, 0.1249, 0.7995], ["O", 0.2566, 0.8935, 0.8674], ["O", 0.6538, 0.3686, 0.8889], ["O", 0.6025, 0.2833, 0.6247], ["O", 0.7307, 0.325, 0.8027], ["P", 0.3367, 0.3367, 0.9542], ["P", 0.1628, 0.5264, 0.7711], ["O", 0.3143, 0.7703, 0.7224], ["N", 0.9725, 0.5177, 0.9644], ["O", 0.0469, 0.491, 0.6247], ["B", 0.7861, 0.3955, 0.904], ["O", 0.7205, 0.2068, 0.6799], ["N", 0.2928, 0.5408, 0.7945], ["O", 0.8563, 0.1794, 0.8007], ["N", 0.711, 0.666, 0.8694], ["P", 0.3568, 0.4411, 0.6485], ["O", 0.3112, 0.302, 0.921], ["O", 0.5079, 0.5265, 0.9055], ["O", 0.8468, 0.065, 0.6692], ["P", 0.8628, 0.1916, 0.6884], ["O", 0.5688, 0.7726, 0.8958], ["N", 0.5329, 0.7761, 0.6971], ["B", 0.4719, 0.1975, 0.6373], ["O", 0.6886, 0.3743, 0.9667], ["O", 0.5126, 0.5128, 0.711], ["N", 0.4352, 0.1135, 0.8965], ["O", 0.3244, 0.2493, 0.7204], ["O", 0.5767, 0.2095, 0.7505], ["O", 0.9285, 0.8758, 0.6672], ["O", 0.8391, 0.5525, 0.8434], ["P", 0.4384, 0.8469, 0.7007], ["O", 0.5691, 0.3044, 0.6999], ["O", 0.414, 0.3168, 0.8717], ["O", 0.7601, 0.2694, 0.9206], ["O", 0.803, 0.1484, 0.9622], ["P", 0.8874, 0.3383, 0.8039], ["N", 0.8113, 0.6536, 0.9664], ["B", 0.7504, 0.0516, 0.7886], ["O", 0.1586, 0.4499, 0.7447], ["P", 0.6399, 0.6742, 0.8967], ["P", 0.9856, 0.0304, 0.662], ["O", 0.3326, 0.1939, 0.9658], ["O", 0.84, 0.2371, 0.6252], ["O", 0.9953, 0.051, 0.6264], ["P", 0.8213, 0.1698, 0.9283], ["O", 0.625, 0.0326, 0.7782], ["O", 0.6842, 0.0137, 0.9172], ["P", 0.6144, 0.6889, 0.7025], ["P", 0.9543, 0.5066, 0.8552], ["P", 0.6935, 0.7783, 0.8023], ["O", 0.6907, 0.8051, 0.9655], ["O", 0.2034, 0.8312, 0.6264], ["O", 0.2626, 0.4404, 0.8803], ["O", 0.5353, 0.3915, 0.8114], ["N", 0.6635, 0.8179, 0.6271], ["N", 0.0743, 0.9015, 0.9175], ["N", 0.1096, 0.6375, 0.853], ["O", 0.7848, 0.6543, 0.6264], ["O", 0.9764, 0.3374, 0.6708], ["N", 0.0012, 0.8029, 0.8634], ["O", 0.3366, 0.693, 0.6236], ["P", 0.4396, 0.3493, 0.7019], ["N", 0.8083, 0.7553, 0.8185], ["P", 0.6591, 0.6789, 0.6384], ["O", 0.454, 0.7694, 0.7633], ["O", 0.3195, 0.7108, 0.9642], ["P", 0.915, 0.384, 0.6444], ["B", 0.0942, 0.9164, 0.9477], ["O", 0.7424, 0.7258, 0.9226], ["P", 0.3781, 0.9483, 0.8908], ["N", 0.3303, 0.8448, 0.9173], ["B", 0.1227, 0.7686, 0.8602], ["P", 0.0572, 0.9424, 0.887], ["P", 0.3209, 0.8477, 0.9504], ["P", 0.3392, 0.826, 0.6374], ["O", 0.3363, 0.8168, 0.6698], ["O", 0.028, 0.9757, 0.9646], ["O", 0.3239, 0.53, 0.6672], ["P", 0.5117, 0.0801, 0.7682], ["O", 0.1991, 0.6903, 0.7676], ["O", 0.462, 0.1264, 0.6627], ["N", 0.18, 0.859, 0.9632], ["O", 0.8313, 0.4529, 0.6517], ["O", 0.9134, 0.3636, 0.8383], ["O", 0.5551, 0.2165, 0.846], ["B", 0.7419, 0.7247, 0.9524], ["P", 0.5626, 0.159, 0.6894], ["O", 0.9096, 0.4443, 0.8855], ["O", 0.4748, 0.9621, 0.6245], ["P", 0.5716, 0.278, 0.813], ["O", 0.1894, 0.3242, 0.9649], ["N", 0.4727, 0.4788, 0.9638], ["P", 0.832, 0.5152, 0.9546], ["O", 0.2329, 0.3462, 0.626], ["O", 0.5091, 0.9422, 0.8747], ["O", 0.6568, 0.6532, 0.671], ["O", 0.1002, 0.0824, 0.8742], ["O", 0.8818, 0.1908, 0.7193], ["B", 0.3297, 0.7898, 0.7537], ["O", 0.7763, 0.9364, 0.7904], ["P", 0.36, 0.3987, 0.8924], ["O", 0.3717, 0.941, 0.7621], ["O", 0.1148, 0.1542, 0.6742], ["O", 0.8117, 0.517, 0.9223], ["P", 0.4451, 0.6645, 0.787]]}, "structure_after_r2scan": {"lattice_angstrom": [[9.228, 5.328, 0.0], [-9.228, 5.328, 0.0], [0.0, 0.0, 46.406]], "sites_fractional": [["Si", 0.009, 0.499, 0.59], ["Si", 0.1697, 0.8334, 0.5906], ["Si", 0.9976, 0.008, 0.593], ["Si", 0.1798, 0.3345, 0.5914], ["Si", 0.3359, 0.6695, 0.588], ["Si", 0.3345, 0.165, 0.5891], ["Si", 0.5011, 0.5041, 0.5894], ["Si", 0.6687, 0.8332, 0.5913], ["Si", 0.4987, 0.9939, 0.5887], ["Si", 0.6562, 0.327, 0.5909], ["Si", 0.8268, 0.6636, 0.5915], ["Si", 0.8366, 0.178, 0.5915], ["C", 0.167, 0.6678, 0.5761], ["C", 0.3336, 0.998, 0.5761], ["C", 0.1679, 0.165, 0.5772], ["C", 0.3346, 0.5029, 0.5763], ["C", 0.5029, 0.8327, 0.5756], ["C", 0.4978, 0.3355, 0.576], ["C", 0.6679, 0.6672, 0.5754], ["C", 0.8322, 0.0056, 0.5781], ["C", 0.6645, 0.165, 0.5773], ["C", 0.8337, 0.4963, 0.5798], ["C", 0.9995, 0.8347, 0.5807], ["C", 0.0085, 0.3333, 0.5771], ["Si", 0.1664, 0.6667, 0.5359], ["Si", 0.3331, 0.9994, 0.5359], ["Si", 0.1663, 0.1664, 0.5366], ["Si", 0.3333, 0.5003, 0.5359], ["Si", 0.5012, 0.8333, 0.5357], ["Si", 0.4997, 0.3341, 0.536], ["Si", 0.6666, 0.6666, 0.5359], ["Si", 0.8329, 0.0014, 0.5372], ["Si", 0.6661, 0.1657, 0.5364], ["Si", 0.8328, 0.499, 0.5373], ["Si", 0.9998, 0.8339, 0.5376], ["Si", 0.002, 0.3325, 0.5365], ["C", 0.1667, 0.5, 0.5228], ["C", 0.3333, 0.8333, 0.5228], ["C", 0.1667, 1.0, 0.5228], ["C", 0.3333, 0.3333, 0.5228], ["C", 0.5, 0.6667, 0.5228], ["C", 0.5, 0.1667, 0.5228], ["C", 0.6667, 0.5, 0.5228], ["C", 0.8333, 0.8333, 0.5228], ["C", 0.6667, 1.0, 0.5228], ["C", 0.8333, 0.3333, 0.5228], ["C", 0.0, 0.6667, 0.5228], ["C", 0.0, 0.1667, 0.5228], ["Si", 0.1667, 0.5, 0.482], ["Si", 0.3333, 0.8333, 0.482], ["Si", 0.1667, 1.0, 0.482], ["Si", 0.3333, 0.3333, 0.482], ["Si", 0.5, 0.6667, 0.482], ["Si", 0.5, 0.1667, 0.482], ["Si", 0.6667, 0.5, 0.482], ["Si", 0.8333, 0.8333, 0.482], ["Si", 0.6667, 1.0, 0.482], ["Si", 0.8333, 0.3333, 0.482], ["Si", 0.0, 0.6667, 0.482], ["Si", 0.0, 0.1667, 0.482], ["C", 0.1667, 0.6667, 0.4684], ["C", 0.3333, 0.0, 0.4684], ["C", 0.1667, 0.1667, 0.4684], ["C", 0.3333, 0.5, 0.4684], ["C", 0.5, 0.8333, 0.4684], ["C", 0.5, 0.3333, 0.4684], ["C", 0.6667, 0.6667, 0.4684], ["C", 0.8333, 0.0, 0.4684], ["C", 0.6667, 0.1667, 0.4684], ["C", 0.8333, 0.5, 0.4684], ["C", 0.0, 0.8333, 0.4684], ["C", 0.0, 0.3333, 0.4684], ["Si", 0.1667, 0.6667, 0.4278], ["Si", 0.3333, 0.0, 0.4278], ["Si", 0.1667, 0.1667, 0.4278], ["Si", 0.3333, 0.5, 0.4278], ["Si", 0.5, 0.8333, 0.4278], ["Si", 0.5, 0.3333, 0.4278], ["Si", 0.6667, 0.6667, 0.4278], ["Si", 0.8333, 0.0, 0.4278], ["Si", 0.6667, 0.1667, 0.4278], ["Si", 0.8333, 0.5, 0.4278], ["Si", 0.0, 0.8333, 0.4278], ["Si", 0.0, 0.3333, 0.4278], ["C", 1.0, 0.5, 0.4143], ["C", 0.1667, 0.8333, 0.4143], ["C", 0.0, 0.0, 0.4143], ["C", 0.1667, 0.3333, 0.4143], ["C", 0.3333, 0.6667, 0.4143], ["C", 0.3333, 0.1667, 0.4143], ["C", 0.5, 0.5, 0.4143], ["C", 0.6667, 0.8333, 0.4143], ["C", 0.5, 1.0, 0.4143], ["C", 0.6667, 0.3333, 0.4143], ["C", 0.8333, 0.6667, 0.4143], ["C", 0.8333, 0.1667, 0.4143], ["Si", 1.0, 0.5, 0.3735], ["Si", 0.1667, 0.8333, 0.3735], ["Si", 0.0, 0.0, 0.3735], ["Si", 0.1667, 0.3333, 0.3735], ["Si", 0.3333, 0.6667, 0.3735], ["Si", 0.3333, 0.1667, 0.3735], ["Si", 0.5, 0.5, 0.3735], ["Si", 0.6667, 0.8333, 0.3735], ["Si", 0.5, 1.0, 0.3735], ["Si", 0.6667, 0.3333, 0.3735], ["Si", 0.8333, 0.6667, 0.3735], ["Si", 0.8333, 0.1667, 0.3735], ["C", 0.1667, 0.6667, 0.3599], ["C", 0.3333, 0.0, 0.3599], ["C", 0.1667, 0.1667, 0.3599], ["C", 0.3333, 0.5, 0.3599], ["C", 0.5, 0.8333, 0.3599], ["C", 0.5, 0.3333, 0.3599], ["C", 0.6667, 0.6667, 0.3599], ["C", 0.8333, 0.0, 0.3599], ["C", 0.6667, 0.1667, 0.3599], ["C", 0.8333, 0.5, 0.3599], ["C", 0.0, 0.8333, 0.3599], ["C", 0.0, 0.3333, 0.3599], ["H", 0.1667, 0.6667, 0.3369], ["H", 0.3333, 0.0, 0.3369], ["H", 0.1667, 0.1667, 0.3369], ["H", 0.3333, 0.5, 0.3369], ["H", 0.5, 0.8333, 0.3369], ["H", 0.5, 0.3333, 0.3369], ["H", 0.6667, 0.6667, 0.3369], ["H", 0.8333, 0.0, 0.3369], ["H", 0.6667, 0.1667, 0.3369], ["H", 0.8333, 0.5, 0.3369], ["H", 0.0, 0.8333, 0.3369], ["H", 0.0, 0.3333, 0.3369], ["Si", 0.9956, 0.5031, 0.9992], ["Si", 0.1648, 0.8344, 0.0008], ["Si", 0.0059, 0.9952, 0.9988], ["Si", 0.1671, 0.3323, 0.9999], ["Si", 0.3301, 0.6718, 0.9997], ["Si", 0.3345, 0.1696, 0.0014], ["Si", 0.4962, 0.498, 0.9996], ["Si", 0.6707, 0.8275, 0.9999], ["Si", 0.4962, 0.9983, 0.0002], ["Si", 0.668, 0.3381, 0.0016], ["Si", 0.8293, 0.6633, 0.0033], ["Si", 0.8296, 0.1632, 0.9973], ["C", 0.165, 0.6676, 0.0138], ["C", 0.3328, 0.0016, 0.014], ["C", 0.1656, 0.1655, 0.0138], ["C", 0.3303, 0.5033, 0.0128], ["C", 0.5034, 0.8338, 0.0123], ["C", 0.5, 0.3337, 0.0144], ["C", 0.6621, 0.6625, 0.015], ["C", 0.8367, 0.9998, 0.0112], ["C", 0.6651, 0.1658, 0.0119], ["C", 0.8323, 0.4993, 0.0161], ["C", 0.9987, 0.8308, 0.0145], ["C", 0.9979, 0.3318, 0.0108], ["Si", 0.1658, 0.6664, 0.0542], ["Si", 0.3333, 0.0007, 0.0545], ["Si", 0.1659, 0.166, 0.0543], ["Si", 0.3327, 0.5012, 0.0539], ["Si", 0.5009, 0.833, 0.0538], ["Si", 0.5003, 0.3337, 0.0546], ["Si", 0.6649, 0.6652, 0.0549], ["Si", 0.8345, 0.0003, 0.0533], ["Si", 0.6663, 0.1663, 0.0538], ["Si", 0.8332, 0.5, 0.0554], ["Si", 0.0002, 0.8329, 0.0548], ["Si", 0.9995, 0.3328, 0.0532], ["C", 0.1667, 0.5, 0.0677], ["C", 0.3333, 0.8333, 0.0677], ["C", 0.1667, 1.0, 0.0677], ["C", 0.3333, 0.3333, 0.0677], ["C", 0.5, 0.6667, 0.0677], ["C", 0.5, 0.1667, 0.0677], ["C", 0.6667, 0.5, 0.0677], ["C", 0.8333, 0.8333, 0.0677], ["C", 0.6667, 1.0, 0.0677], ["C", 0.8333, 0.3333, 0.0677], ["C", 0.0, 0.6667, 0.0677], ["C", 0.0, 0.1667, 0.0677], ["Si", 0.1667, 0.5, 0.1085], ["Si", 0.3333, 0.8333, 0.1085], ["Si", 0.1667, 1.0, 0.1085], ["Si", 0.3333, 0.3333, 0.1085], ["Si", 0.5, 0.6667, 0.1085], ["Si", 0.5, 0.1667, 0.1085], ["Si", 0.6667, 0.5, 0.1085], ["Si", 0.8333, 0.8333, 0.1085], ["Si", 0.6667, 1.0, 0.1085], ["Si", 0.8333, 0.3333, 0.1085], ["Si", 0.0, 0.6667, 0.1085], ["Si", 0.0, 0.1667, 0.1085], ["C", 0.1667, 0.6667, 0.1221], ["C", 0.3333, 0.0, 0.1221], ["C", 0.1667, 0.1667, 0.1221], ["C", 0.3333, 0.5, 0.1221], ["C", 0.5, 0.8333, 0.1221], ["C", 0.5, 0.3333, 0.1221], ["C", 0.6667, 0.6667, 0.1221], ["C", 0.8333, 0.0, 0.1221], ["C", 0.6667, 0.1667, 0.1221], ["C", 0.8333, 0.5, 0.1221], ["C", 0.0, 0.8333, 0.1221], ["C", 0.0, 0.3333, 0.1221], ["Si", 0.1667, 0.6667, 0.1628], ["Si", 0.3333, 0.0, 0.1628], ["Si", 0.1667, 0.1667, 0.1628], ["Si", 0.3333, 0.5, 0.1628], ["Si", 0.5, 0.8333, 0.1628], ["Si", 0.5, 0.3333, 0.1628], ["Si", 0.6667, 0.6667, 0.1628], ["Si", 0.8333, 0.0, 0.1628], ["Si", 0.6667, 0.1667, 0.1628], ["Si", 0.8333, 0.5, 0.1628], ["Si", 0.0, 0.8333, 0.1628], ["Si", 0.0, 0.3333, 0.1628], ["C", 1.0, 0.5, 0.1762], ["C", 0.1667, 0.8333, 0.1762], ["C", 0.0, 0.0, 0.1762], ["C", 0.1667, 0.3333, 0.1762], ["C", 0.3333, 0.6667, 0.1762], ["C", 0.3333, 0.1667, 0.1762], ["C", 0.5, 0.5, 0.1762], ["C", 0.6667, 0.8333, 0.1762], ["C", 0.5, 1.0, 0.1762], ["C", 0.6667, 0.3333, 0.1762], ["C", 0.8333, 0.6667, 0.1762], ["C", 0.8333, 0.1667, 0.1762], ["Si", 1.0, 0.5, 0.217], ["Si", 0.1667, 0.8333, 0.217], ["Si", 0.0, 0.0, 0.217], ["Si", 0.1667, 0.3333, 0.217], ["Si", 0.3333, 0.6667, 0.217], ["Si", 0.3333, 0.1667, 0.217], ["Si", 0.5, 0.5, 0.217], ["Si", 0.6667, 0.8333, 0.217], ["Si", 0.5, 1.0, 0.217], ["Si", 0.6667, 0.3333, 0.217], ["Si", 0.8333, 0.6667, 0.217], ["Si", 0.8333, 0.1667, 0.217], ["C", 0.1667, 0.6667, 0.2306], ["C", 0.3333, 0.0, 0.2306], ["C", 0.1667, 0.1667, 0.2306], ["C", 0.3333, 0.5, 0.2306], ["C", 0.5, 0.8333, 0.2306], ["C", 0.5, 0.3333, 0.2306], ["C", 0.6667, 0.6667, 0.2306], ["C", 0.8333, 0.0, 0.2306], ["C", 0.6667, 0.1667, 0.2306], ["C", 0.8333, 0.5, 0.2306], ["C", 0.0, 0.8333, 0.2306], ["C", 0.0, 0.3333, 0.2306], ["H", 0.1667, 0.6667, 0.2537], ["H", 0.3333, 0.0, 0.2537], ["H", 0.1667, 0.1667, 0.2537], ["H", 0.3333, 0.5, 0.2537], ["H", 0.5, 0.8333, 0.2537], ["H", 0.5, 0.3333, 0.2537], ["H", 0.6667, 0.6667, 0.2537], ["H", 0.8333, 0.0, 0.2537], ["H", 0.6667, 0.1667, 0.2537], ["H", 0.8333, 0.5, 0.2537], ["H", 0.0, 0.8333, 0.2537], ["H", 0.0, 0.3333, 0.2537], ["N", 0.5064, 0.0089, 0.705], ["P", 0.8522, 0.6954, 0.8474], ["P", 0.5252, 0.241, 0.8753], ["O", 0.3483, 0.1568, 0.6239], ["O", 0.4126, 0.3449, 0.6674], ["O", 0.7348, 0.7481, 0.7229], ["O", 0.565, 0.7532, 0.8167], ["O", 0.6177, 0.6594, 0.7786], ["O", 0.9648, 0.1896, 0.9181], ["N", 0.5048, 0.5249, 0.6268], ["N", 0.0292, 0.4621, 0.7908], ["P", 0.6545, 0.9338, 0.886], ["O", 0.7728, 0.984, 0.8656], ["O", 0.4644, 0.9764, 0.9646], ["O", 0.4875, 0.1522, 0.7946], ["O", 0.2704, 0.8944, 0.8672], ["O", 0.6709, 0.3619, 0.8851], ["O", 0.607, 0.2889, 0.6246], ["O", 0.7484, 0.3202, 0.8047], ["P", 0.3387, 0.3349, 0.9536], ["P", 0.181, 0.527, 0.7722], ["O", 0.3244, 0.7665, 0.7239], ["N", 0.9713, 0.5161, 0.964], ["O", 0.0457, 0.4897, 0.6247], ["B", 0.7949, 0.3911, 0.9034], ["O", 0.7268, 0.2041, 0.681], ["N", 0.3144, 0.5383, 0.7943], ["O", 0.8794, 0.1803, 0.8022], ["N", 0.7285, 0.6661, 0.8692], ["P", 0.3576, 0.4363, 0.6487], ["O", 0.3175, 0.3014, 0.9205], ["O", 0.5219, 0.5208, 0.9047], ["O", 0.8522, 0.0626, 0.6695], ["P", 0.8704, 0.1905, 0.6888], ["O", 0.5767, 0.7657, 0.8942], ["N", 0.5333, 0.7698, 0.695], ["B", 0.4777, 0.2, 0.6374], ["O", 0.6879, 0.3695, 0.9665], ["O", 0.5153, 0.5094, 0.7108], ["N", 0.4498, 0.1115, 0.8965], ["O", 0.3265, 0.2453, 0.7204], ["O", 0.6308, 0.1912, 0.7493], ["O", 0.9357, 0.8751, 0.6665], ["O", 0.8585, 0.5494, 0.8437], ["P", 0.4413, 0.842, 0.7008], ["O", 0.5714, 0.2993, 0.7009], ["O", 0.4248, 0.3113, 0.8715], ["O", 0.7659, 0.2635, 0.9199], ["O", 0.8032, 0.1436, 0.962], ["P", 0.9076, 0.338, 0.806], ["N", 0.8098, 0.6491, 0.966], ["B", 0.7653, 0.0483, 0.7936], ["O", 0.1705, 0.4529, 0.7452], ["P", 0.6516, 0.6705, 0.8958], ["P", 0.9904, 0.0294, 0.6618], ["O", 0.3338, 0.1925, 0.9654], ["O", 0.8397, 0.236, 0.6251], ["O", 0.9951, 0.0498, 0.6261], ["P", 0.825, 0.1631, 0.9281], ["O", 0.6307, 0.0258, 0.7888], ["O", 0.6896, 0.0066, 0.917], ["P", 0.6164, 0.6861, 0.7024], ["P", 0.9728, 0.5054, 0.8567], ["P", 0.7127, 0.7746, 0.8025], ["O", 0.6922, 0.8033, 0.9653], ["O", 0.2028, 0.8283, 0.6264], ["O", 0.2789, 0.4404, 0.8785], ["O", 0.571, 0.411, 0.8146], ["N", 0.6664, 0.8153, 0.6271], ["N", 0.0781, 0.8982, 0.9174], ["N", 0.128, 0.6363, 0.8544], ["O", 0.784, 0.6497, 0.626], ["O", 0.9808, 0.3336, 0.6701], ["N", 0.0158, 0.7992, 0.8635], ["O", 0.3361, 0.6908, 0.6236], ["P", 0.4425, 0.3457, 0.7021], ["N", 0.8264, 0.7473, 0.8179], ["P", 0.6608, 0.6761, 0.6387], ["O", 0.4745, 0.7693, 0.7636], ["O", 0.3203, 0.7076, 0.9643], ["P", 0.9158, 0.3813, 0.6448], ["B", 0.0967, 0.9132, 0.9473], ["O", 0.7487, 0.7267, 0.9225], ["P", 0.3895, 0.9461, 0.8907], ["N", 0.3376, 0.8426, 0.9174], ["B", 0.1382, 0.7663, 0.8608], ["P", 0.0676, 0.9393, 0.8864], ["P", 0.3237, 0.845, 0.9503], ["P", 0.3382, 0.823, 0.6378], ["O", 0.3356, 0.8118, 0.67], ["O", 0.0295, 0.9724, 0.9644], ["O", 0.3197, 0.5214, 0.6673], ["P", 0.5398, 0.0787, 0.7696], ["O", 0.2199, 0.6924, 0.7699], ["O", 0.4723, 0.1291, 0.6623], ["N", 0.183, 0.8565, 0.9629], ["O", 0.8334, 0.4502, 0.6528], ["O", 0.9297, 0.3598, 0.8406], ["O", 0.5511, 0.2004, 0.8443], ["B", 0.7432, 0.7227, 0.9521], ["P", 0.5675, 0.156, 0.6897], ["O", 0.9272, 0.4488, 0.8875], ["O", 0.4732, 0.9591, 0.6246], ["P", 0.5907, 0.2865, 0.813], ["O", 0.1917, 0.323, 0.9643], ["N", 0.474, 0.4772, 0.9634], ["P", 0.8295, 0.5107, 0.9541], ["O", 0.2364, 0.3427, 0.6255], ["O", 0.5169, 0.9355, 0.8744], ["O", 0.6611, 0.6498, 0.671], ["O", 0.115, 0.0798, 0.8733], ["O", 0.8973, 0.1933, 0.7192], ["B", 0.3476, 0.7895, 0.7549], ["O", 0.795, 0.9358, 0.7923], ["P", 0.3725, 0.396, 0.8915], ["O", 0.3969, 0.9436, 0.763], ["O", 0.1214, 0.1546, 0.673], ["O", 0.8054, 0.5071, 0.9219], ["P", 0.4659, 0.663, 0.7869]]}, "definitions": "The barrier for holes is the channel's valence edge less the insulator's, and that for electrons is the insulator's conduction edge less the channel's. By our own rule, the glass's valence edge passes over one filled level for every 20 anions, which in oxides usually puts it 0.2 to 0.7 eV under the highest, and with nitrogen can put it further. Its conduction edge passes over up to as many empty levels that are spread over fewer than ten atoms.", "run_times": ["r²SCAN and HSE06 on the channel's crystal (8 atoms): 8 s on 16 vCPUs (Intel Xeon).", "melt, quench and vibrations of the glass with PET-MAD, 6 runs (108 atoms): 973 to 1,247 s each on 4 vCPUs (Intel Xeon).", "r²SCAN relaxation of the glass in the DFT code, 4 runs (108 atoms): 296 to 1,444 s each on 16 vCPUs (AMD EPYC, Intel Xeon).", "levels of the glass in the DFT code, once with HSE06 and twice with dielectric-dependent PBE0, 4 runs (108 atoms): 192 to 356 s each on 16 vCPUs (AMD EPYC, Intel Xeon).", "r²SCAN relaxation of the glass in the DFT code, with no result, 2 runs: 371 to 1,265 s each on 16 vCPUs (AMD EPYC).", "melt and quench of the insulator on the channel with PET-MAD, 10 runs (287 atoms): 872 to 4,203 s each on 16 vCPUs (AMD EPYC, Intel Xeon).", "r²SCAN relaxation of the stack in the DFT code, 10 runs (383 atoms): 335 to 662 s each on 16 vCPUs (Intel Xeon)."]}